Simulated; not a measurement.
{"formula": "MgAl2O4", "space_group": "Fd-3m", "property": "the electronic and static permittivities, Born charges and optical vibrations at Γ", "method": {"name": "the dielectric response, starting from the crystal as relaxed in revPBE", "program": "our DFT code", "run_in": "revPBE", "as_run": ["Our DFT code calculated the response to a field and the vibrations at Γ by perturbation theory in revPBE, for the relaxed crystal."], "by_quantity": ["birefringence: revPBE, of the electrons alone, at long wavelengths; in size", "refractive index: revPBE, of the electrons alone, at long wavelengths"], "in_general": "Perturbation theory gives the electronic permittivity and, except in most magnets, the Born charges. Where it can't take the ground state's functional, another stands in. Harmonic vibrations give the ions' part. Against measurements, r²SCAN's electronic permittivity was typically 5% off (HSE06's 2%), at worst 31% high or 66% low, and the top frequency 3%. Across 120 crystals, r²SCAN's static permittivity was typically 4% off below 20, and 21% above. Our DFT code gives the electrons' response and force constants. A repeat uses VASP. Our own scripts take slopes where runs give only forces or Berry phases, impose symmetry and sum rules, find the modes, and apply Gonze and Lee's formulas."}, "notes": ["Our DFT code calculated the response to a field and the vibrations at Γ by perturbation theory in revPBE, for the relaxed crystal."], "structure": {"origin_choice": 2, "cell": {"a": 8.219}, "sites": [["Mg", "8a", 0.125, 0.125, 0.125], ["Al", "16d", 0.5, 0.5, 0.5], ["O", "32e", 0.2636, 0.2636, 0.2636]], "relaxed_in": "revPBE", "starting_structure": "a measured one from the Crystallography Open Database"}, "values": {"electronic_permittivity": 3.09, "static_permittivity": 8.9, "refractive_index": 1.759, "birefringence": 0, "lowest_optical_vibration_at_Γ_in_cm⁻¹": 252, "highest_vibration_at_Γ_without_the_longitudinal_shift_in_cm⁻¹": 723, "highest_vibration_at_Γ_with_the_longitudinal_shift_in_cm⁻¹": 803}, "notes_on_the_results": {"notes": ["Electronic permittivity ε∞, with the ions held: 3.09. Well below the gap and above the vibrations, the mean gives a refractive index of 1.759.", "Born charges in e, as means over directions: Mg +2.06, Al +2.80 (principal values +2.50, +2.50 and +3.41), O −1.92.", "Static permittivity, with the ions free and the cell held: 8.88. Of the 5.79 that the ions add to the mean, 4.89 comes from the vibration at 434 cm⁻¹ (kinetic energy 51% Al and 44% O) and 0.64 from that at 632 cm⁻¹ (56% O and 44% Al). The lowest vibration that adds 0.1 or more is at 291 cm⁻¹ (51% Mg, 28% Al and 20% O), and adds 0.25. The polar vibrations' mean frequency, weighted by what each adds and taken over inverse squares, is 435 cm⁻¹.", "Optical vibrations at Γ, without the longitudinal shift, in cm⁻¹: 252 (×3), 291* (×3), 297 (×3), 315 (×3), 362 (×2), 377 (×2), 419 (×3), 434* (×3), 521 (×3), 549* (×3), 566 (×2), 620, 627 (×3), 632* (×3), 709, 723. Those marked * are infrared-active. The lowest one's kinetic energy is 83% Al and 17% O, and the highest one's 100% O. With the field that a long polar wave brings, the highest frequency in any direction is 803 cm⁻¹, and that vibration's kinetic energy is 56% O and 37% Al."]}, "run_times": {"this_calculation": ["Our DFT code, revPBE DFPT Γ-point phonons, permittivity and Born charges with their ground state (14 atoms, 4×4×4 k-mesh, 4×4×4 k-mesh for the field's response in a reduced basis): 62 s on 4 vCPUs (Intel Xeon)."]}}